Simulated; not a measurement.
{"formula": "Ga4SbAs3", "space_group": "P-43m", "property": "electronic permittivity and Born charges", "method": {"name": "HSE06 perturbation theory, with the ions held, on the structure from r²SCAN+rVV10", "program": "dft", "known_error": "In our tests of HSE06 on 19 crystals without moments, the electronic permittivity was typically 2% from the measured one, and at worst 35% too low."}, "notes": ["The indices and the reflectance, at normal incidence, hold well below the gap and above the vibrations, and the polarisability is by Clausius and Mossotti's relation.", "Tensors have x along a and y in the plane of a and b, and a Born tensor is that of the atom at its site's listed position, with a row for each direction of the field.", "The structure's stability wasn't tested in HSE06.", "The remaining notes are on the crystal's structure and ground state.", "The ground state's two gaps alone don't show whether spin–orbit coupling has inverted the bands.", "With spin–orbit coupling a gap in r²SCAN+rVV10 is usually too narrow, unless the bands are inverted, so it needn't be nearer the real one than the gap without."], "caution": "Some of these results are doubtful; see the notes after them.", "structure": {"cell": {"a": 5.764}, "sites": [["Ga", "4e", 0.2584, 0.2584, 0.2584], ["Sb", "1a", 0, 0, 0], ["As", "3c", 0, 0.5, 0.5]], "relaxed_in": "r²SCAN+rVV10", "starting_structure": "an ordered model of a disordered alloy, made by putting other elements into a structure from the Materials Project or the Crystallography Open Database and relaxing it with the learned potential PET-OMat"}, "values": {"electronic_permittivity": 11.8, "refractive_index": 3.43, "principal_refractive_indices": [3.433, 3.433, 3.433], "birefringence": 0.0, "reflectance_below_the_gap": 0.301, "electronic_polarisability_Å3_per_formula_unit": 35.8, "electronic_permittivity_tensor": [[11.8, 0, 0], [0, 11.8, 0], [0, 0, 11.8]], "born_charges_e": [{"site": "Ga", "mean": 2.09, "tensor": [[2.09, -0.06, -0.06], [-0.06, 2.09, -0.06], [-0.06, -0.06, 2.09]]}, {"site": "Sb", "mean": -1.71}, {"site": "As", "mean": -2.21, "tensor": [[-2.56, 0, 0], [0, -2.03, 0], [0, 0, -2.03]]}]}, "ground_state": {"method": "r²SCAN+rVV10", "program": "dft", "energy_above_hull_meV_per_atom": 29, "magnetic_order": "none"}, "notes_on_the_results": {"notes": ["Where the gap without exact exchange is narrow or closed, as it is here, HSE06's electronic permittivity can be far off.", "Spin–orbit coupling may invert the bands, and these values, which leave it out, could then be far off.", "The remaining notes are on the crystal's structure and ground state.", "In r²SCAN+rVV10, a gap as narrow as this crystal's is often half the real one, or less."]}, "run_times": {"this_property": ["HSE06 single point (8 atoms, 54 k-points): 15 s on 16 vCPUs (AMD EPYC).", "HSE06 DFPT permittivity and Born charges with their ground state (8 atoms, 54 k-points, 1,600-point non-uniform k-mesh for the field's response in a reduced basis, 2×2×2 k-mesh for the exact exchange in that response): 9.7 min on 32 vCPUs (AMD EPYC).", "Together these used 5.2 vCPU-hours."]}}